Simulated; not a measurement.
{"formula": "SrInUBr6", "space_group": "P-31c", "property": "orbital make-up of the electronic states", "method": {"name": "r²SCAN+U (U = 1 eV on uranium), with Löwdin's projections of the states", "program": "dft", "known_error": "We haven't tested it with a U on an f shell, and without a U another choice of orbitals often changes a share by 10 to 60% of itself, and typically moves a centre by 0.1 eV, or by 0.3 for an early metal's d and 0.7 for a metal's p."}, "notes": ["The DFT code projects the states on free atoms' orbitals, made orthogonal by Löwdin's method, and our own script averages over energy, so counts and shares are approximate.", "A shell's centre is the mean energy of the middle 80% of its filled states, over all its element's atoms, and its marks are the means around their 10% and 90% points. Its count includes its share of the bonds, so a formally empty shell has one too.", "Energies are from the valence-band top, and states are counted down to −12 eV, or −17 for In 5s, In 5p, U 6d and Br 4p. A shell may have gaps between its marks, so its centre is a mean and needn't be a level. Weight in a distant band can pull a mark far out, and the centre too.", "The U lowers the filled states of the shell that it acts on and raises the empty ones, so these figures depend on its size.", "In reality the 5f states of U are much changed by spin–orbit coupling and by correlation, which are left out, so their figures are only a rough guide.", "The shares of the highest filled and the lowest empty state are means over any states that are degenerate with them. Those within 0.3 eV can differ, since a flatter band nearby can outweigh that state.", "The rest of the states lies in shells that aren't named, such as most elements' outer s, or in no orbital, as between the atoms. Most metals' empty p shells aren't projected on, so their neighbours' counts and shares take in part of that weight.", "The empty d shell of Sr is projected on for the shares, and not for the counts.", "The d shells of Sr and U are wide enough to take in part of the neighbours' states, so their weight in the filled states can be too high.", "These states are calculated without spin–orbit coupling, which would split Br 4p and In 5p.", "The remaining notes are on the crystal's structure and ground state.", "The ground state's moments on uranium are the spins alone, without the orbital moments that spin–orbit coupling brings. The real moments on uranium, and their order, may be quite different, or they may vanish.", "In our tests on UO₂, CeO₂ and CeF₃, the gap in r²SCAN+U was about 1 to 3 eV too narrow (against the measured gaps in Chen and Kaltsoyannis, J. Phys. Chem. C 126, 11426, 2022; Lukens et al., Chemical Science, 2023; and Itoh et al., Journal of Luminescence, 2009).", "With spin–orbit coupling a gap in r²SCAN+U is usually too narrow, so it needn't be nearer the real one than the gap without.", "r²SCAN+U can choose the wrong magnetic order, or give one to a crystal that really has none."], "caution": "The crystal's structure or ground state is in some doubt; see the notes after the results.", "values": {"filled_shells": {"In 5s": {"electrons_per_atom": 2.0, "centre_eV": -3.37, "lower_mark_eV": -5.2, "upper_mark_eV": -1.5}, "In 5p": {"electrons_per_atom": 0.7, "centre_eV": null, "lower_mark_eV": null, "upper_mark_eV": -3.0}, "U 6d": {"electrons_per_atom": 1.7, "centre_eV": null, "lower_mark_eV": null, "upper_mark_eV": -3.0}, "U 5f": {"electrons_per_atom": 3.2, "centre_eV": -0.07, "lower_mark_eV": -1.7, "upper_mark_eV": 0.0}, "Br 4p": {"electrons_per_atom": 5.5, "centre_eV": -3.32, "lower_mark_eV": -4.2, "upper_mark_eV": -2.6}}, "shares_within_0.3_eV_of_the_valence_band_top_percent": {"U 5f": 95, "Br 4p": 4}, "shares_within_0.3_eV_of_the_conduction_band_bottom_percent": {"U 5f": 48, "U 6d": 22, "In 5p": 18, "Sr 4d": 5, "Br 4p": 3, "the rest": 4}, "shares_of_the_highest_filled_state_percent": {"U 5f": 92, "Br 4p": 5, "In 5s": 1, "the rest": 1}, "shares_of_the_lowest_empty_state_percent": {"U 6d": 48, "In 5p": 32, "Sr 4d": 7, "U 5f": 6, "Br 4p": 3, "the rest": 4}, "other_spins_edge_below_the_valence_band_top_eV": 1.21, "other_spins_edge_above_the_conduction_band_bottom_eV": 0.32, "top_and_bottom_have_opposite_spins": false}, "structure": {"cell": {"a": 7.781, "c": 13.726}, "sites": [["Sr", "2c", "1/3", "2/3", 0.25], ["In", "2b", 0, 0, 0], ["U", "2d", "2/3", "1/3", 0.25], ["Br", "12i", 0.0121, 0.3678, 0.6291]], "relaxed_in": "r²SCAN+U (U = 1 eV on uranium)", "starting_structure": "a calculated one from the Alexandria database"}, "ground_state": {"method": "r²SCAN+U", "program": "dft", "energy_above_hull_meV_per_atom": 37, "magnetic_order": "ferromagnetic", "kind_of_order_is_decided_in_this_method": false}, "notes_on_the_results": {"notes": ["Part of In 5p lies far down, among the s bands, which pull its lower mark down to −15.4 eV, and can pull its centre too, which comes out at −5.34 eV, so neither is given as a value.", "Part of U 6d lies far down, among the s bands, which pull its lower mark down to −15.5 eV, and can pull its centre too, which comes out at −5.24 eV, so neither is given as a value.", "The remaining notes are on the crystal's structure and ground state.", "The magnetic order is undecided, since the lowest states are too close to rank with confidence. The spins lie 7.8 Å or more apart and hardly couple, so they would be paramagnetic at all but the lowest temperatures.", "The gap depends on the order: in r²SCAN+U and on the same k-points, another state, with opposed spins and no net moment, has a gap that is 0.10 eV wider.", "The electrons with a U may settle in several states, and this is the lowest that a search found in this cell."]}, "run_times": {"this_property": ["r²SCAN+U single point with density of states, 2 runs (18 atoms, 48 k-points, 324-point k-mesh for the density of states, spin-polarised): 1.8 to 2.4 min each on 16 vCPUs (Intel Xeon).", "Of these, the runs added for the analysis of the shells (methods run: r²SCAN+U) used 39 vCPU-minutes.", "Of these, the runs added for the analysis of the band edges (methods run: r²SCAN+U) used 29 vCPU-minutes.", "A calculation may also rest on runs that weren't added for it."]}}